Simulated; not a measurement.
{"formula": "Na2CeUCl8", "space_group": "P2/m", "property": "band gap", "method": {"name": "HSE06, without phonons or spin–orbit coupling", "program": "dft", "known_error": "We have no test on such magnets, and in our tests on four magnetic dioxides of actinides HSE06 missed the measured gap by 0.3 eV on average."}, "notes": ["Spin–orbit coupling, which is left out, splits a partly filled f shell, and may change this gap markedly.", "Coordinates of k are in the reciprocal axes of the conventional cell.", "The remaining notes are on the crystal's structure and ground state.", "The ground state's moments on uranium are the spins alone, without the orbital moments that spin–orbit coupling brings. The real moments on uranium, and their order, may be quite different, or they may vanish.", "r²SCAN+U can choose the wrong magnetic order, or give one to a crystal that really has none."], "caution": "Some of these results are doubtful; see the notes after them.", "values": {"band_gap_eV": 2.52, "gap_type": "direct", "valence_top_at": "Γ", "conduction_bottom_at": "Γ", "least_direct_gap_eV": 2.52, "band_gap_with_spin_orbit_eV": null, "sizes_of_the_largest_moments_within_atomic_spheres_μB": {"U": 2.69, "Ce": 0.98}}, "structure": {"cell": {"a": 6.378, "b": 8.593, "c": 6.534, "beta": 92.03}, "sites": [["Na", "2i", 0, 0.2513, 0], ["Ce", "1g", 0.5, 0, 0.5], ["U", "1h", 0.5, 0.5, 0.5], ["Cl", "2m", 0.2264, 0, 0.1733], ["Cl", "2n", 0.2285, 0.5, 0.1692], ["Cl", "4o", 0.276, 0.2507, 0.665]], "relaxed_in": "r²SCAN+U (U = 1 eV on Ce and 1 eV on uranium)", "starting_structure": "a calculated one from the Alexandria database"}, "ground_state": {"method": "r²SCAN+U", "program": "dft", "energy_above_hull_meV_per_atom": 66, "band_gap_eV": 0.93, "band_gap_with_spin_orbit_eV": 0.49, "magnetic_order": "ferromagnetic", "kind_of_order_is_decided_in_this_method": false}, "notes_on_the_results": {"notes": ["Both edges belong to the majority spin.", "The valence bands are as high at the zone-boundary point k = (0.5, 0, 0), to within 0.01 eV.", "HSE06's state is the lower of two that were found with the d or f orbitals filled differently, by 13 meV per atom.", "HSE06 with spin–orbit coupling isn't set up here for magnets. The change that the coupling makes in r²SCAN+U would leave a gap of 2.07 eV, but what it does to this partly filled shell there needn't hold in HSE06.", "The remaining notes are on the crystal's structure and ground state.", "The magnetic order is undecided, since the lowest states are too close to rank with confidence.", "The magnetic order is in doubt, since the runs that ranked the orders may have filled the orbitals differently."]}, "run_times": {"this_property": ["HSE06 single point with band energies, 2 runs (12 atoms, 24 k-points, bands at 6 k-points, spin-polarised): 3.0 to 4.2 min each on 16 vCPUs.", "PBEsol+U single point, 2 runs (12 atoms, 8 k-points, spin-polarised): 12 to 61 s each on 4 vCPUs (Intel Xeon).", "PBEsol+U search for the lowest filling of the orbitals (12 atoms, 8 k-points, spin-polarised, light settings): 7.0 min on 4 vCPUs (Intel Xeon).", "Together these used 2.5 vCPU-hours."]}}